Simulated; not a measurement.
{"formula": "RbYGeSe3", "space_group": "P2_1/m", "property": "vacancy", "of": {"defect": "Se vacancy", "charge": 0}, "method": {"name": "r²SCAN+rVV10 supercell, relaxed in a fixed cell", "program": "dft", "known_error": "In 25 pure metals the vacancy's energy was 0.3 eV from the measured one on average and up to 1.1 eV off, and five vacancies other than O's in compounds with a gap were 0.2 to 1.1 eV too low; no alloy or metallic compound was checked, and of magnetic compounds only two oxides, whose O vacancies were 0.3 and 0.9 eV too high."}, "notes": ["Only the neutral defect was calculated, though in a crystal with a gap a charged one may cost less.", "An element's sites are numbered in the order in which the structure lists them.", "The remaining notes are on the crystal's structure and ground state.", "The gap in r²SCAN+rVV10 is typically 20 to 30% too narrow, by our tests."], "structure": {"cell": {"a": 8.725, "b": 4.021, "c": 11.098, "beta": 110.06}, "sites": [["Rb", "2e", 0.2345, 0.25, 0.2809], ["Y", "2e", 0.6355, 0.25, 0.1567], ["Ge", "2e", 0.1262, 0.25, 0.5572], ["Se", "2e", 0.1126, 0.25, 0.7738], ["Se", "2e", 0.6062, 0.25, 0.8956], ["Se", "2e", 0.6709, 0.25, 0.4251]], "relaxed_in": "r²SCAN+rVV10", "starting_structure": "a calculated one from the Alexandria database"}, "values": {"formation_energy_with_its_atom_put_in_its_element_eV": null, "element_as": null, "change_of_net_moment_muB": null}, "ground_state": {"method": "r²SCAN+rVV10", "program": "dft", "energy_above_hull_meV_per_atom": 27, "magnetic_order": "none"}, "notes_on_the_results": {"notes": ["Its energy isn't settled. Of the 53 atoms over 5.4 Å away, it moves 2 by more than the 0.5 Å that is allowed. The largest such move is Ge's 0.88 Å, so the supercell may be too small for it, or the crystal unstable. In a supercell of 72 atoms that repeats every 11.5 Å, the calculation gave 2.25 eV for the vacancy on Se3, against trigonal Se (space group P3_121). A lone vacancy's energy in this crystal may be very different, so nothing here counts as a value. A learned potential (PET-OMat) gave DFT its first guess."]}, "run_times": {"this_property": ["The learned potential PET-OMat, relaxations of a supercell with a vacancy (71 atoms, 3 defect positions): 52 s on 16 vCPUs (AMD EPYC).", "r²SCAN+rVV10 relaxation in a fixed cell, 6 runs (4 k-points): from 32 s (71 atoms, 6 steps) to 96 s (71 atoms, 7 steps) on 16 vCPUs, summing to 6.0 min.", "r²SCAN+rVV10 single point, 13 runs (71 atoms): from 20 s (4 k-points) to 1.7 min (4 k-points, spin-polarised) on 16 vCPUs, summing to 11 min.", "r²SCAN+rVV10 single point, 2 runs (12 atoms): 10 s (24 k-points) and 17 s (72 k-points) on 4 vCPUs (Intel Xeon).", "Together these used 4.8 vCPU-hours.", "Its runs, timed or not, include those on the perfect crystal, but not any shared ones behind its element's energy."]}}